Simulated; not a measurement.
{"formula": "CaMg4Zn2", "space_group": "R-3m", "property": "optical response and colour of a metal", "method": {"name": "r²SCAN", "program": "dft", "known_error": "In our tests on 21 metals, its reflectance near 633 nm missed the measured one by 4 percentage points in the median, but by 19 to 28 in copper, TiN and AuAl₂, and in an earlier test by 38 in VN."}, "notes": ["The spectrum is that of independent particles, without local fields or spin–orbit coupling. The free electrons' damping isn't calculated, but taken as 0.1 eV. The transitions between bands are smeared by 0.1 eV, and their lifetimes, which would smooth peaks and dips, are left out.", "A reflectance is a flat surface's at normal incidence, and the colour is that of its mirror reflection in daylight. They and ε are means over polarisations. The film is free-standing and has that mean ε, and the sunlight is AM1.5G. The sphere is far smaller than the wavelength, and a value for a range is a mean over photon energy.", "The lowest plasmon is taken as the first energy at which ε₁ rises through zero with an ε₂ under 2, or under 5 if that zero is sharp. The strongest peak of energy loss can lie far higher. Over 8 eV ε₁ often grazes zero, so the plasmon can be many eV wide, and another zero could have counted. Its energy hasn't been tested against measurement."], "caution": "The crystal's structure or ground state is in some doubt; see the notes after the results.", "values": {"unscreened_plasma_energy_of_free_electrons_eV": 5.54, "least_unscreened_plasma_energy_over_polarisations_eV": 4.69, "polarisation_of_plasmon_and_onset": "across c", "lowest_plasmon_eV": 10.84, "interband_onset_eV": null, "reflectance_percent": {"450 nm": 69, "550 nm": 73, "633 nm": 75, "650 nm": 76}, "permittivity_at_633_nm": {"ε1": -19, "ε2": 16}, "interband_ε2": {"0.5 eV": 77, "0.75 eV": 49, "1 eV": 37, "1.25 eV": 25, "1.5 eV": 32, "2 eV": 15, "3 eV": 8.0, "5 eV": 2.2}, "plasmonic_quality_−ε1/ε2_at_633_nm": 1.2, "colour_CIELAB": {"L*": 89, "a*": 0, "b*": 3, "C*": 3}, "sunlight_absorbed_by_an_opaque_piece_percent": 25, "daylight_through_a_10_nm_film_percent": 26, "width_of_hyperbolic_range_eV": 0.0, "absorption_of_a_small_sphere_in_water_um2_per_um3": {"400 to 700 nm": 15, "700 to 1350 nm": 3.5}, "mean_interband_ε2_from_800_to_2500_nm": 40}, "structure": {"cell": {"a": 4.722, "c": 24.269}, "sites": [["Ca", "3a", 0, 0, 0], ["Mg", "6c", 0, 0, 0.1386], ["Mg", "6c", 0, 0, 0.4218], ["Zn", "6c", 0, 0, 0.2548]], "relaxed_in": "r²SCAN", "starting_structure": "a calculated one from the Alexandria database"}, "ground_state": {"method": "r²SCAN", "program": "dft", "energy_above_hull_meV_per_atom": 50, "magnetic_order": "none"}, "notes_on_the_results": {"notes": ["The free electrons' plasma energy is 5.54 eV (5.9 across c and 4.7 along c). The plasmon is given for light polarised across c, where the crystal conducts best. With the transitions between bands, the lowest plasmon lies at 10.84 eV, where that polarisation's ε₁ rises through zero and ε₂, with the free electrons' part, is 0.22.", "Up to 8 eV, the mean ε₂ of the transitions between bands has a local peak of 0.82 at 7.5 eV. For light polarised across c, the ε₂ of the transitions between bands is already over 1 at 0.3 eV, the lowest energy that is looked at, so no onset is given. A clear window, in which it stays under 1 just above the plasmon, is looked for only where the plasmon lies under 5 eV.", "At 633 nm, by axis, ε is −23 + 18i across c and −11 + 13i along c. Depending on the polarisation, it reflects 79% across c and 68% along c, a contrast of 11 points.", "The absorption of a small sphere of it in water has no strong, clear peak between 0.5 and 5 eV, but rises to 215 μm² per μm³ by 5 eV. The sphere's plasmon needs ε₁ near −3.5 and a small ε₂.", "The remaining notes are on the crystal's structure and ground state.", "Another structure of this formula, one from Alexandria in space group Cmmm, lies 34 meV per atom below the crystal."]}, "run_times": {"this_property": ["r²SCAN single point with independent-particle optics (7 atoms, 400 k-points, 88 bands, k·p interpolation between the k-points): 37 s on 4 vCPUs (AMD EPYC)."]}}